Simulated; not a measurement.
{"formula": "Y4BiTe2Se", "space_group": "P2/m", "property": "Bader charges", "method": {"name": "r²SCAN+rVV10, with Bader's analysis of the density", "program": "our DFT code", "known_error": "In our tests on over 100 crystals, our DFT code's and VASP's mean charges of an element differed by 0.01 e in the median, and by about 0.3 e at most, in perchlorates, where our DFT code's match a calculation with all the electrons."}, "notes": ["Sites are numbered by element in the order of the structure's list, and are given only where an element's atoms differ by 0.05 e or more.", "A Bader charge is not an oxidation state: in a salt it's usually smaller, and in an alloy it also counts how the atoms share the space.", "Our own script averages the atoms' charges, and gives any maximum of the density on a bond between two like atoms of a non-metal or metalloid to those atoms.", "Electrons between the atoms, as in an electride, count as an atom's unless the density has a maximum there.", "The values leave out spin–orbit coupling."], "structure": {"cell": {"a": 7.46, "b": 4.283, "c": 7.489, "beta": 109.34}, "sites": [["Y", "2m", 0.2739, 0, 0.7734], ["Y", "2n", 0.2633, 0.5, 0.2367], ["Bi", "1a", 0, 0, 0], ["Te", "1f", 0, 0.5, 0.5], ["Te", "1g", 0.5, 0, 0.5], ["Se", "1e", 0.5, 0.5, 0]], "relaxed_in": "r²SCAN+rVV10", "starting_structure": "a calculated one from the Alexandria database"}, "values": {"mean_charges_e": {"Y": 1.66, "Bi": -1.81, "Te": -1.53, "Se": -1.76}, "charges_of_unlike_sites_e": {"Te1": -1.46, "Te2": -1.6}, "mean_basin_volumes_Å3": {"Y": 17.1, "Bi": 42.0, "Te": 41.1, "Se": 33.2}}, "ground_state": {"method": "r²SCAN+rVV10", "program": "our DFT code", "energy_above_hull_meV_per_atom": 46, "magnetic_order": "none"}, "run_times": {"this_property": ["Our DFT code, r²SCAN+rVV10 single point with Bader charges (8 atoms, 384 k-points): 17 s on 16 vCPUs (AMD EPYC)."]}}